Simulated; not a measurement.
{"formula": "Sr3Ag3Au2", "space_group": "Cmcm", "property": "optical response and colour of a metal", "method": {"name": "r²SCAN", "program": "dft", "known_error": "In our tests on 21 metals, its reflectance near 633 nm missed the measured one by 4 percentage points in the median, but by 19 to 28 in copper, TiN and AuAl₂, and in an earlier test by 38 in VN."}, "notes": ["The spectrum is that of independent particles, without local fields or spin–orbit coupling. The free electrons' damping isn't calculated, but taken as 0.1 eV. The transitions between bands are smeared by 0.1 eV, and their lifetimes, which would smooth peaks and dips, are left out.", "A reflectance is a flat surface's at normal incidence, and the colour is that of its mirror reflection in daylight. They and ε are means over polarisations. The film is free-standing and has that mean ε, and the sunlight is AM1.5G. The sphere is far smaller than the wavelength, and a value for a range is a mean over photon energy. The dip is the lowest clear local minimum from 390 to 750 nm, and its place is only rough.", "r²SCAN puts the filled d bands of Ag and Au too high, so any transitions from them begin too low, in a true metal by some tenths of an eV.", "The lowest plasmon is taken as the first energy at which ε₁ rises through zero with an ε₂ under 2, or under 5 if that zero is sharp. The strongest peak of energy loss can lie far higher."], "values": {"unscreened_plasma_energy_of_free_electrons_eV": 3.29, "least_unscreened_plasma_energy_over_polarisations_eV": 2.8, "polarisation_of_plasmon_and_onset": "along a", "lowest_plasmon_eV": 7.04, "interband_onset_eV": null, "reflectance_percent": {"450 nm": 57, "550 nm": 57, "633 nm": 57, "650 nm": 56}, "permittivity_at_633_nm": {"ε1": -5.1, "ε2": 14}, "dip_in_reflectance": {"wavelength_nm": 510, "reflectance_percent": 54}, "interband_ε2": {"0.5 eV": 61, "0.75 eV": 43, "1 eV": 29, "1.25 eV": 21, "1.5 eV": 14, "2 eV": 14, "3 eV": 4.7, "5 eV": 4.2}, "plasmonic_quality_−ε1/ε2_at_633_nm": 0.36, "colour_CIELAB": {"L*": 80, "a*": 2, "b*": 0, "C*": 2}, "sunlight_absorbed_by_an_opaque_piece_percent": 38, "daylight_through_a_10_nm_film_percent": 36, "width_of_hyperbolic_range_eV": 0.0, "absorption_of_a_small_sphere_in_water_um2_per_um3": {"400 to 700 nm": 32, "700 to 1350 nm": 7.3}, "mean_interband_ε2_from_800_to_2500_nm": 31}, "structure": {"cell": {"a": 4.683, "b": 11.266, "c": 16.242}, "sites": [["Sr", "4c", 0, 0.1289, 0.25], ["Sr", "8f", 0, 0.4028, 0.0994], ["Ag", "4c", 0, 0.8394, 0.25], ["Ag", "8f", 0, 0.111, 0.0386], ["Au", "8f", 0, 0.3013, 0.6077]], "relaxed_in": "r²SCAN", "starting_structure": "a calculated one from the Alexandria database"}, "ground_state": {"method": "r²SCAN", "program": "dft", "energy_above_hull_meV_per_atom": 26, "magnetic_order": "none"}, "notes_on_the_results": {"notes": ["The free electrons' plasma energy is 3.29 eV (3.5 along a, 2.8 along b and 3.5 along c). The plasmon is given for light polarised along a, where the crystal conducts best. That polarisation's ε₁ first rises through zero at 3.88 eV, but with an ε₂ of 2.7 that is too damped to count as a plasmon. With such a loss a zero counts only if its width is under a fifth of its energy, and this one's width is 1.29 eV. The lowest zero that is sharp, or has little loss, is the plasmon at 7.04 eV. By axis, the lowest plasmons are: 7.04 eV (a zero at 3.88 eV is too damped) along a, 7.70 eV (a zero at 4.13 eV is too damped) along b and 7.17 eV (a zero at 4.27 eV is too damped) along c.", "Up to 8 eV, the mean ε₂ of the transitions between bands has a local peak of 4.3 at 4.9 eV. For light polarised along a, the ε₂ of the transitions between bands is already over 1 at 0.3 eV, the lowest energy that is looked at, so no onset is given. A clear window, in which it stays under 1 just above the plasmon, is looked for only where the plasmon lies under 5 eV.", "At 633 nm, depending on the polarisation, it reflects 54% along a, 59% along b and 57% along c, a contrast of 4 points by the unrounded values.", "Between 0.5 and 5 eV, a small sphere of it in water absorbs with its most prominent peak at 3.37 eV, where its cross-section for each volume is 91 μm² per μm³ and ε is −2.3 + 2.8i for the polarisation that absorbs most. The sphere's plasmon needs ε₁ near −3.5 and a small ε₂.", "From 4.72 eV to 5.57 eV, ε₁ is negative for one polarisation and positive for another, and that is the widest of several such stretches. But to count as hyperbolic it has to be larger in size than ε₂ in both, and no such range is 0.05 eV wide. Within that stretch it comes nearest at 4.84 eV, where ε is −0.26 + 4.2i along a, 0.80 + 4.7i along b and 0.49 + 4.1i along c."]}, "run_times": {"this_property": ["r²SCAN single point with independent-particle optics (16 atoms, 160 k-points, 40-point k-mesh for the optics, 274 bands, k·p interpolation between the k-points): 70 s on 16 vCPUs (AMD EPYC)."]}}